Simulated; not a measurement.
{"property": "formation energy and charge levels of a defect in a 2D semiconductor or insulator", "host": "monolayer InSe (GaSe type)", "formula": "InSe", "defect": "Ge on a site of Se", "symbol": "Ge_Se", "series": ["Atoms on a site of Se, in monolayer InSe, with what is put in changing", "Monolayers with Ge on the site of an anion, with the host changing"], "method": "Plane-wave PAW DFT in our DFT code, on a free-standing monolayer that repeats only in its plane, with no symmetry and no vibrations. r²SCAN+rVV10 made 81 rough relaxations in a cell of 36 sites at one k-point, from different sites, remade bonds, random moves and net spins, and from the lowest neutral shapes among 120 relaxations in the learned potential PET-MAD and in another. r²SCAN+rVV10 relaxed the lowest few at each charge in the main cell of 144 sites at Γ, and HSE06, which has no dispersion here, relaxed the lowest few of those, and each charge's shape at the next. r²SCAN+rVV10 also tried HSE06's lowest. rev-vdW-DF2 relaxed only r²SCAN+rVV10's lowest, or failing that HSE06's. Each of these three functionals has its own lattice, which is held. Forces were brought under 0.025 eV/Å. The charges from −2 to +2 were tried. The screened hybrid is a single point on HSE06's structure. It is r²SCAN with a share of exact exchange that follows the sheet's calculated screening, from 14% at short range to 100% at long range. Spin–orbit coupling is only in the values that name it, which are single points with any moment along the normal. Each listed charge's lowest state in the main cell was tested by our DFT code's search for lower electronic states. A charged cell is corrected to a lone defect by our own form of the dielectric-slab correction (after Komsa and others, Phys. Rev. X 4, 031044), with r²SCAN+rVV10's static polarisabilities and the far atoms' potentials.", "lab_check_and_known_error": "This kind missed its lab check for levels, sites and ionisation energies, and passed it for the type of doping. The levels were measured by tunnelling in Mo and W dichalcogenides on substrates, while these sheets are free, and are themselves uncertain by 0.1 to 0.35 eV. With spin–orbit shifts added, HSE06's one-electron levels missed 21 measured depths by 0.30 eV on average (14% of the gap, against a mark of 10%), mostly by being shallower, and ordered 87% of clearly different pairs rightly. Its charge transition levels missed 12 by 0.29 eV (15%), the screened hybrid's by 0.27 (14%), and both ordered only 55% rightly. HSE06 had the measured type of doping in 24 of 26 cases, and the site, shape or spin in 10 of 14, some of them measured on thicker crystals, and two hosts' ionisation energies missed by 3% on average. Before doubtful measurements were set aside those were 25 of 29, 10 of 15 and, for three hosts, 6%. No formation energy was checked against a measurement. In r²SCAN+rVV10, and mostly in Mo and W dichalcogenides, a cell about twice as large moved formation energies and levels by 0.02 eV on average (under 1% of the mean energy or gap), though a shallow carrier's can move by 0.2. In that functional VASP repeated 49 formation energies to 0.02 eV on average (0.7% of their mean size), and 99 levels to under 0.01 eV (0.3% of the gap). In 59 cases from across this kind, a search with three times the starts found an HSE06 state that was over 0.1 eV lower (4% of a typical gap) at 10 of 195 charges, by up to 0.85 eV, though at none in a Mo or W dichalcogenide.", "definitions": "A defect counts as named while its guests stay near their sites and no other atom leaves its own by most of a bond. Other defects of the same atoms, such as swaps, weren't searched in full. Charge transition levels are thermodynamic, between the lowest shapes and spins found at each charge, and include the weakly screened energy of charging a sheet in vacuum. Of the band gaps, only the screened hybrid's and G₀W₀'s have that energy too, so a level just beyond another method's edge (a negative depth) can be inside a free sheet's gap. The screened hybrid's depths can be a few tenths of an eV too large, as its gap is mostly wider than G₀W₀'s and lacks spin–orbit coupling. A substrate or a dielectric would narrow the gap, and make donors and acceptors shallower. A carrier spreads over the cell if its mean weight on the outer half of the atoms is over 60% of that on all. A charge that is only such a carrier isn't counted, and a method that doesn't hold a charge has no value for its levels. A defect that is positive at mid-gap acts as a donor, and one that is negative as an acceptor, while a neutral one may still be a deep trap. There two charges are given where a level lies within 0.1 eV, and a neutral defect's spread carrier counts as given up. The screening length is 2π times the in-plane polarisability. One-electron levels are Kohn–Sham eigenvalues above that method's valence band, aligned by the far atoms with no charge correction. They're among the ten bands on either side of the last filled one, less those that spread over the cell. Without spin or spin–orbit coupling each holds two electrons. HSE06's solid reservoirs have r²SCAN+rVV10's cells, which are scaled to its own minimum unless they hold layers, chains or molecules. In a limit that is rich in one of the host's elements, the monolayer sets the other's, and no further compound is considered. A method in which the monolayer is unstable against its elements has no such limits. Heights count from the bent sheet, and nearest atoms are in Å from the defect's middle, with z along the normal. Moments are Hirshfeld's. A small v is a vacancy.", "notes": ["Ge_Se(+2) bends or strains the whole cell, so its energy depends on the cell's size.", "In the screened hybrid the charge +2 is stable over less than 0.15 eV, which is within the method's error.", "In the screened hybrid the charge -2 is stable over less than 0.15 eV, which is within the method's error."], "host_values": {"lattice_constants_Å": {"HSE06": [4.039], "r²SCAN+rVV10": [4.007], "rev-vdW-DF2": [4.049]}, "bonds_in_HSE06_Å": {"In–Se": [2.65], "In–In": [2.8]}, "band_gap_eV": {"HSE06": 2.27, "screened hybrid": 3.18, "r²SCAN+rVV10": 2.07, "rev-vdW-DF2": 1.46, "r²SCAN+rVV10 with spin–orbit coupling": 2.05, "G₀W₀ from r²SCAN, on HSE06's structure": 3.02}, "valence_band_from_the_vacuum_eV": {"HSE06": -6.43, "screened hybrid": -6.95, "r²SCAN+rVV10": -6.27, "rev-vdW-DF2": -6.16, "r²SCAN+rVV10 with spin–orbit coupling": -6.24}, "static_screening_length_in_r²SCAN+rVV10_Å": 40.1, "carriers_trapped_by_the_perfect_sheet": {"about": "In the same cells and methods, the sheet with no defect was searched for a pair of holes or of electrons that traps itself, from joined atoms and broken bonds, and in HSE06 for a single carrier, from a few distortions. A positive depth means that they are lower trapped than in the band, and a negative one that the state is metastable. No barrier to trapping was calculated, and none of this was checked against a measurement.", "states": [{"carriers": "a hole", "structure_in_HSE06": "No bond is made or broken. The largest moment is 0.09 μB, on Se.", "transition": "(+1/0)", "above_the_valence_band_eV": {"HSE06": -0.24, "screened hybrid": 0.2}}, {"carriers": "two holes", "structure_in_HSE06": "One In lies 1.09 Å outwards from a site of In, with 3 Se at 2.52 Å. One In lies 1.09 Å outwards from a site of In, with 3 Se at 2.52 Å. Those two sites are 2.80 Å apart, one above the other.", "transition": "(+2/0)", "above_the_valence_band_eV": {"HSE06": -0.41, "screened hybrid": -0.05, "r²SCAN+rVV10": -0.74}}]}, "formation_energy_eV_per_formula_unit": {"HSE06": -1.29, "r²SCAN+rVV10": -1.2, "rev-vdW-DF2": -0.89}}, "formation_energy_when_neutral_eV": {"from diamond-structure Ge and solid Se (P3_121)": {"HSE06": 2.92, "r²SCAN+rVV10": 2.98, "rev-vdW-DF2": 2.56}, "on the two limits": "They are lower bounds, since a guest's own compounds with the host's elements may form first, which can raise them by several eV.", "In-rich, with Ge from diamond-structure Ge": {"HSE06": 1.63, "r²SCAN+rVV10": 1.79, "rev-vdW-DF2": 1.68}, "Se-rich, with Ge from diamond-structure Ge": {"HSE06": 2.92, "r²SCAN+rVV10": 2.98, "rev-vdW-DF2": 2.56}}, "charge_with_the_Fermi_level_at_mid_gap": {"HSE06": "0", "screened hybrid": "0", "r²SCAN+rVV10": "0", "rev-vdW-DF2": "0"}, "charges_stable_within_the_gap": {"HSE06": [1, 0, -1], "screened hybrid": [2, 1, 0, -1, -2]}, "charge_transition_levels": [{"transition": "(+2/+1)", "caution": "Some of these results are doubtful; see the notes after them.", "from_the_vacuum_eV": {"HSE06": -6.46, "screened hybrid": -6.63, "r²SCAN+rVV10": -6.61, "rev-vdW-DF2": -6.59, "r²SCAN+rVV10 with spin–orbit coupling": -6.62}, "above_the_valence_band_eV": {"HSE06": -0.03, "screened hybrid": 0.31, "r²SCAN+rVV10": -0.34, "rev-vdW-DF2": -0.43, "r²SCAN+rVV10 with spin–orbit coupling": -0.38}, "below_the_conduction_band_eV": {"HSE06": 2.29, "screened hybrid": 2.87, "r²SCAN+rVV10": 2.42, "rev-vdW-DF2": 1.89, "r²SCAN+rVV10 with spin–orbit coupling": 2.42}, "notes_on_the_results": {"caution": ["In the screened hybrid the perfect sheet's own level for trapped holes is deeper than this one or within 0.2 eV of it, so in this step the defect holds them little better, if at all."]}}, {"transition": "(+1/0)", "from_the_vacuum_eV": {"HSE06": -6.09, "screened hybrid": -6.17, "r²SCAN+rVV10": -6.08, "rev-vdW-DF2": -6.08, "r²SCAN+rVV10 with spin–orbit coupling": -6.07}, "above_the_valence_band_eV": {"HSE06": 0.34, "screened hybrid": 0.77, "r²SCAN+rVV10": 0.19, "rev-vdW-DF2": 0.08, "r²SCAN+rVV10 with spin–orbit coupling": 0.17}, "below_the_conduction_band_eV": {"HSE06": 1.93, "screened hybrid": 2.4, "r²SCAN+rVV10": 1.88, "rev-vdW-DF2": 1.38, "r²SCAN+rVV10 with spin–orbit coupling": 1.88}}, {"transition": "(0/-1)", "from_the_vacuum_eV": {"HSE06": -4.69, "screened hybrid": -4.87, "r²SCAN+rVV10": -4.76, "rev-vdW-DF2": -4.79, "r²SCAN+rVV10 with spin–orbit coupling": -4.77}, "above_the_valence_band_eV": {"HSE06": 1.75, "screened hybrid": 2.08, "r²SCAN+rVV10": 1.5, "rev-vdW-DF2": 1.36, "r²SCAN+rVV10 with spin–orbit coupling": 1.47}, "below_the_conduction_band_eV": {"HSE06": 0.52, "screened hybrid": 1.1, "r²SCAN+rVV10": 0.57, "rev-vdW-DF2": 0.1, "r²SCAN+rVV10 with spin–orbit coupling": 0.57}}, {"transition": "(-1/-2)", "from_the_vacuum_eV": {"HSE06": -3.9, "screened hybrid": -3.89, "r²SCAN+rVV10": -3.93, "rev-vdW-DF2": -4.21, "r²SCAN+rVV10 with spin–orbit coupling": -3.93}, "above_the_valence_band_eV": {"HSE06": 2.53, "screened hybrid": 3.05, "r²SCAN+rVV10": 2.34, "rev-vdW-DF2": 1.95, "r²SCAN+rVV10 with spin–orbit coupling": 2.31}, "below_the_conduction_band_eV": {"HSE06": -0.26, "screened hybrid": 0.12, "r²SCAN+rVV10": -0.26, "rev-vdW-DF2": -0.49, "r²SCAN+rVV10 with spin–orbit coupling": -0.27}}], "agreement_of_the_methods": "HSE06, r²SCAN+rVV10 and rev-vdW-DF2 agree on the sign of the formation energy from the elements, and span 0.42 eV, or 14% of the largest. HSE06, screened hybrid, r²SCAN+rVV10 and rev-vdW-DF2 agree on its charge at mid-gap. From the vacuum, the 4 functionals' (+2/+1) levels span 0.17 eV, or 7% of HSE06's gap. From the vacuum, the 4 functionals' (+1/0) levels span 0.09 eV, or 4% of HSE06's gap. From the vacuum, the 4 functionals' (0/-1) levels span 0.18 eV, or 8% of HSE06's gap. From the vacuum, the 4 functionals' (-1/-2) levels span 0.32 eV, or 14% of HSE06's gap.", "states": [{"charge": 2, "method": "HSE06", "net_spin_μB": 0, "structure": "One In lies 1.14 Å outwards and 0.33 Å sideways from a site of In, with 3 Se at 2.51 (×2) and 2.58 Å. From it, that site's other neighbours are 1 In at 3.90 Å. One Se lies 1.29 Å inwards and 0.49 Å sideways from a site of Se, with 4 In at 2.58, 2.83 (×2) and 2.85 Å. One Ge lies 1.76 Å inwards and 0.48 Å sideways from a site of Se, with 4 In at 2.56, 2.62 and 2.67 (×2) Å. Of the host's atoms, these have drawn apart: In–In from 2.80 to 3.85 Å. The sheet bends by 0.5 Å across the cell.", "Bader_charges_e": ["In +1.11", "Se -0.89", "Ge -0.50"], "one_electron_levels_in_the_gap_eV": {"HSE06": ["1.94: empty, 50% on In, 50% on Se", "2.23: empty, 50% on Se, 46% on In"], "r²SCAN+rVV10 with spin–orbit coupling": ["1.58 (×2): empty", "1.94 (×2): empty", "2.02 (×2): empty"]}, "charge_correction_eV": 2.79, "nearest_atoms": ["In 0.14 1.13 -2.65", "Se -1.77 0.07 -1.27", "Ge 1.87 -0.72 0.87", "Se 2.17 -0.21 -3.25", "Se -0.16 3.58 -3.08", "In 1.84 -2.74 2.43", "In -0.41 0.54 1.16", "In 1.92 -2.17 -1.38", "In 4.01 0.89 0.90", "In -4.38 1.13 -1.10", "In -2.06 -2.74 -0.88", "Se -0.13 2.98 2.09", "Se -4.02 -3.60 -2.38", "Se 3.83 3.11 2.31", "Se -6.09 -0.24 -2.53", "Se -0.08 -3.60 -2.33", "Se 5.85 -0.17 2.46", "In 2.05 4.54 -1.77", "In -4.33 0.94 1.69", "Se -4.23 3.20 -2.69", "In 4.19 1.13 -1.87"], "next_states_found": [{"higher_by_eV": {"HSE06": 0.25}, "net_spin_μB": 0, "structure": "One In lies 1.17 Å outwards and 0.15 Å sideways from a site of In, with 3 Se at 2.53 Å. From it, that site's other neighbours are 1 In at 4.21 Å. One Ge lies 1.83 Å inwards and 0.44 Å sideways from a site of Se, with 4 In at 2.57, 2.61 and 2.70 (×2) Å. Those two sites are 4.67 Å apart. Of the host's atoms, these have drawn apart: In–In from 2.80 to 3.84 Å. The sheet bends by 0.4 Å across the cell."}, {"higher_by_eV": {"HSE06": 0.31}, "net_spin_μB": 0, "structure": "One Ge lies 2.06 Å inwards and 0.20 Å sideways from a site of Se, with 5 In at 2.63 (×2), 2.77, 2.88 and 2.97 Å. Of the host's atoms, these have drawn apart: In–In from 2.80 to 3.57 Å and In–In from 2.80 to 3.64 Å. The sheet bends by 0.4 Å across the cell."}]}, {"charge": 1, "method": "HSE06", "net_spin_μB": 1, "structure": "One Ge lies 1.70 Å inwards and 0.49 Å sideways from a site of Se, with 4 In at 2.55, 2.71 (×2) and 2.72 Å. Of the host's atoms, these have drawn apart: In–In from 2.80 to 3.87 Å. The sheet bends by 0.3 Å across the cell.", "largest_moments_μB": ["Ge 0.24", "In 0.17", "In 0.14", "Se 0.08", "Se 0.08", "In 0.06"], "Bader_charges_e": ["Ge -0.47"], "one_electron_levels_in_the_gap_eV": {"HSE06": ["0.18: up, filled, 43% on In, 38% on Se, 20% on Ge", "0.10: down, filled, 50% on Se, 40% on In, 10% on Ge", "0.95: down, empty, 47% on In, 32% on Se, 22% on Ge"], "r²SCAN+rVV10 with spin–orbit coupling": ["0.05: filled", "0.14: filled", "0.61: empty"]}, "charge_correction_eV": 0.7, "nearest_atoms": ["Ge 0.03 -0.24 0.92", "In -0.10 -2.28 2.45", "In 0.00 -1.68 -1.37", "In -2.15 1.35 1.08", "In 2.16 1.45 0.96", "In -2.04 1.50 -1.82", "In 2.12 1.58 -1.84", "Se -2.00 3.62 2.38", "Se 1.94 3.63 2.42", "Se 3.93 0.31 2.54", "Se -4.02 0.29 2.60", "Se 0.02 0.40 -3.02"], "next_states_found": [{"higher_by_eV": {"HSE06": 0.32}, "net_spin_μB": 1, "structure": "One In lies 1.93 Å outwards from a site of In, with 3 Se at 2.66 (×2) and 2.79 Å. From it, that site's other neighbours are 1 In at 4.50 Å. One Se lies 1.23 Å inwards and 0.48 Å sideways from a site of Se, with 4 In at 2.76 (×3) and 2.79 Å. One Ge lies 1.78 Å inwards and 0.46 Å sideways from a site of Se, with 4 In at 2.55, 2.62 and 2.67 (×2) Å. Of the host's atoms, these have drawn apart: In–In from 2.80 to 3.87 Å. The sheet bends by 0.5 Å across the cell."}]}, {"charge": 0, "method": "HSE06", "net_spin_μB": 0, "structure": "One Ge lies 1.46 Å inwards and 0.39 Å sideways from a site of Se, with 4 In at 2.51, 2.64 (×2) and 2.72 Å. Of the host's atoms, these have drawn apart: In–In from 2.80 to 3.74 Å. The sheet bends by 0.4 Å across the cell.", "Bader_charges_e": ["Ge -0.51"], "one_electron_levels_in_the_gap_eV": {"HSE06": ["0.12: filled, 53% on Se, 40% on In, 7% on Ge", "0.43: filled, 45% on In, 33% on Se, 22% on Ge"], "r²SCAN+rVV10 with spin–orbit coupling": ["0.12 (×2): filled", "0.42 (×2): filled"]}, "nearest_atoms": ["Ge 0.00 -0.19 1.22", "In 0.00 -2.31 2.59", "In -2.17 1.31 1.06", "In 2.17 1.31 1.07", "In 0.00 -1.62 -1.10", "Se -1.97 3.58 2.44", "Se 1.97 3.58 2.44", "In 2.14 1.54 -1.71", "In -2.14 1.54 -1.71", "Se 4.04 0.26 2.63", "Se -4.04 0.26 2.62", "Se 0.00 0.38 -2.83"], "next_states_found": [{"higher_by_eV": {"HSE06": 0.1}, "net_spin_μB": 0, "structure": "One Ge lies 0.54 Å inwards from a site of Se, with 3 In at 2.59 Å."}]}, {"charge": -1, "method": "HSE06", "net_spin_μB": 1, "structure": "One Ge lies on a site of Se, with 3 In at 2.59 Å.", "largest_moments_μB": ["Ge 0.56", "In 0.06", "In 0.06", "In 0.06"], "Bader_charges_e": ["Ge -0.36"], "one_electron_levels_in_the_gap_eV": {"HSE06": ["0.02 (×2): up, filled, 65% on Se, 33% on In", "0.36 (×2): up, filled, 41% on In, 34% on Se, 25% on Ge", "0.98: up, filled, 40% on Ge, 36% on In, 24% on Se", "0.03 (×3): down, filled, 65% on Se, 33% on In", "0.50 (×2): down, filled, 42% on In, 31% on Se, 27% on Ge", "2.16: down, empty, 40% on In, 35% on Ge, 24% on Se"], "r²SCAN+rVV10 with spin–orbit coupling": ["0.02 (×2): filled", "0.04 (×3): filled", "0.38: filled", "0.44: filled", "0.48: filled", "0.54: filled", "0.88: filled", "1.78: empty"]}, "charge_correction_eV": 0.67, "nearest_atoms": ["Ge 0.00 0.00 2.74", "In -2.03 1.17 1.63", "In 0.00 -2.34 1.64", "In 2.03 1.17 1.64", "Se -2.07 3.60 2.75", "Se 2.09 -3.59 2.75", "Se 4.15 -0.01 2.75", "Se 2.07 3.60 2.75", "Se -4.16 -0.01 2.74", "Se -2.09 -3.59 2.75"]}, {"charge": -2, "method": "HSE06", "net_spin_μB": 0, "structure": "One Ge lies 0.56 Å outwards from a site of Se, with 3 In at 2.64 Å. The sheet bends by 0.2 Å across the cell.", "Bader_charges_e": ["Ge -0.27"], "one_electron_levels_in_the_gap_eV": {"HSE06": ["0.05 (×3): filled, 64% on Se, 35% on In", "0.18 (×2): filled, 66% on Se, 33% on In", "0.78 (×2): filled, 40% on In, 30% on Ge, 30% on Se", "1.07: filled, 42% on In, 31% on Ge, 27% on Se"], "r²SCAN+rVV10 with spin–orbit coupling": ["0.04 (×4): filled", "0.08 (×2): filled", "0.21 (×4): filled", "0.78 (×2): filled", "0.83 (×2): filled", "1.00 (×2): filled"]}, "charge_correction_eV": 2.74, "nearest_atoms": ["Ge 0.00 0.00 3.38", "In 0.00 -2.08 1.75", "In -1.80 1.04 1.76", "In 1.80 1.04 1.75", "Se -2.08 -3.57 2.75", "Se -2.05 3.58 2.75", "Se 2.08 -3.57 2.75", "Se 2.05 3.58 2.75", "Se 4.13 -0.01 2.75", "Se -4.13 -0.01 2.75"]}], "lowest_neutral_shapes_of_the_search": [{"method": "r²SCAN+rVV10, roughly, in the small cell", "above_the_lowest_eV": 0.0, "net_spin_μB": 0, "structure": "One Ge lies 1.43 Å inwards and 0.47 Å sideways from a site of Se, with 4 In at 2.50, 2.62 (×2) and 2.71 Å. Of the host's atoms, these have drawn apart: In–In from 2.78 to 3.70 Å. The sheet bends by 0.2 Å across the cell."}, {"method": "r²SCAN+rVV10, roughly, in the small cell", "above_the_lowest_eV": 0.16, "net_spin_μB": 0, "structure": "One Ge lies 0.56 Å inwards from a site of Se, with 3 In at 2.56 Å."}, {"method": "r²SCAN+rVV10, roughly, in the small cell", "above_the_lowest_eV": 0.46, "net_spin_μB": 2, "structure": "One Ge lies 0.08 Å sideways from a site of Se, with 3 In at 2.60 and 2.70 (×2) Å."}], "run_times": ["r²SCAN+rVV10 single point in our DFT code (36 atoms): 12 s on 4 vCPUs (AMD EPYC).", "r²SCAN+rVV10 rough relaxations of the search, up to eight in turn, in our DFT code, 17 runs (36 atoms): 41 to 1,517 s each on 4 vCPUs (AMD EPYC, Intel Xeon).", "relaxations with a learned potential, and not DFT (36 atoms): 13 s on one shared H100.", "relaxations with the learned potential PET-MAD, and not DFT (36 atoms): 61 s on 16 vCPUs (Intel Xeon).", "r²SCAN+rVV10 single point in our DFT code, 7 runs (144 atoms): 79 to 451 s each on 16 vCPUs (AMD EPYC, Intel Xeon).", "r²SCAN+rVV10 relaxation in our DFT code, 12 runs (144 atoms): 144 to 2,459 s each on 16 vCPUs (AMD EPYC, AMD EPYC 9755, Intel Xeon).", "HSE06 single point in our DFT code (144 atoms): 15 s on one H200.", "HSE06 relaxation in our DFT code, 15 runs (144 atoms): 316 to 1,967 s each on 16 vCPUs (AMD EPYC, Intel Xeon).", "HSE06 relaxation in our DFT code, 3 runs (144 atoms): 13 to 21 s each on one H200.", "HSE06 search for a lower electronic state in our DFT code, 5 runs (144 atoms): 46 to 68 s each on one H100.", "r²SCAN+rVV10 search for a lower electronic state in our DFT code, 5 runs (144 atoms): 246 to 1,191 s each on 16 vCPUs (AMD EPYC, Intel Xeon).", "screened hybrid single point in our DFT code (144 atoms): 53 s on one H200.", "screened hybrid single point with a search for a lower electronic state in our DFT code, 5 runs (144 atoms): 74 to 189 s each on one H100.", "rev-vdW-DF2 single point in our DFT code (144 atoms): 48 s on 16 vCPUs (AMD EPYC).", "rev-vdW-DF2 relaxation with a search for a lower electronic state in our DFT code, 5 runs (144 atoms): 123 to 619 s each on 16 vCPUs (AMD EPYC, Intel Xeon).", "r²SCAN+rVV10 spin–orbit single point in our DFT code (144 atoms): 18 s on one H200.", "r²SCAN+rVV10 spin–orbit single point with a search for a lower electronic state in our DFT code, 5 runs (144 atoms): 18 to 58 s each on one H100."]}